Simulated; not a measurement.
{"material": "amorphous Zr₀.₆Y₀.₄O₁.₈ on monolayer MoS₂", "family": "amorphous insulators on monolayer channels", "design": {"channel": "MoS2", "host": "Zr", "guest": "Y", "share": 0.4, "nitrogen": 0}, "what": "one periodic stack of amorphous Zr₀.₆Y₀.₄O₁.₈ and monolayer MoS₂, with two interfaces", "formula": "Mo12Y16Zr24H8O76S24", "method": "A stack is periodic, with one perfect trigonal prismatic sheet of 12 formula units between the two faces of a film of the insulator. The film was melted and quenched alone by the learned potential PET-MAD, with every mass set to 25 u, and four hydrogens on each face, which extra anions balance (two H₂O in an oxide). Restraints kept it within 21 Å, the anions apart, and each hydrogen on an anion near its face. That potential, with D3's dispersion, laid the sheet on the film and set the stack's height. Then r²SCAN+rVV10 relaxed its atoms for up to about eight steps at Γ, and r²SCAN at one other k-point lined up the sheet and the film's middle by the potentials at their atoms. The insulator's edges are medians over 6 cells of the glass alone, which PET-MAD quenched and r²SCAN relaxed. They are from PBE0 with 1/ε∞ of exact exchange, in one snapshot of PET-MAD's zero-point and 300 K vibrations. The sheet is cut from the 2H crystal, as r²SCAN+rVV10 relaxes that. Its edges are the free sheet's in HSE06, each moved as spin–orbit coupling moves r²SCAN's. The code is our DFT code, but for the crystal, the spin–orbit shifts and the glass's ε∞, which are VASP's.", "check_against_measurements": {"summary": "This method failed its check, against 20 barriers for holes by photoemission on MoS₂ and WS₂ of one or more layers. A change of insulator was 1.31 eV off (root mean square), where 0.5 was allowed and predicting no change gives 1.28. The values were 1.0 eV off, and the worst, one each of TiO₂ and ZnO, 2.5 eV. Three changes of channel on silica were 0.95 eV off, against 0.57. Six conduction edges by internal photoemission were from 0.4 eV too low to 1.4 eV too high. These figures are from before hydrogen was tethered to the anions in the melt. The channel's gap, which the barrier for electrons subtracts, is unchecked, as are the density, the permittivity and the bonds.", "properties": {}}, "caveats": ["The barriers rest on the dipoles of the film's faces, which the potential and the assumed amount of hydrogen set, and the standard errors leave that out. The potential feels no long-range field, and nothing keeps a film unpolarised. So a stack's barriers are for the film's middle, between faces whose own can differ by 2 eV. An insulator that is grown on a sheet may meet it quite differently, and its screening of the sheet's gap isn't included.", "A stack has a gap if r²SCAN gives it over 0.3 eV at its one k-point. The others are averaged in, and the mean is unsound if they are the majority.", "By our own rule, a cell is partly crystallised if its cations' strongest Bragg peak is over half a perfect crystal's. Glassy ones have 0.15 to 0.4 of it, and some lie between.", "The hybrid's gaps of these glasses can miss those of real films by about 2 eV either way. Silica's is 9.9 eV against a measured 8.9 (Afanas'ev and Stesmans, 2000).", "The quick quench leaves defects in some films, such as molecules of water, or silicon with under four anions."], "against_photoemission": "This very pair wasn't compared. In the check's ZrO₂ on monolayer MoS₂, the barrier for holes is 1.51 eV below one group's measured value. In the check's ZrO₂ on multilayer MoS₂, the barrier for holes is 0.23 eV above one group's measured value. Those two groups' measurements conflict by about 1.7 eV, once the calculated change with thickness is allowed for. This design may miss by another amount.", "this_stack": {"electron_barrier_ev": 2.626, "hole_barrier_ev": 0.976, "r2scan_gap_at_one_k_point_ev": 1.839}, "mean_of_all_stacks": {"electron_barrier_ev": 2.706, "hole_barrier_ev": 0.896, "percent_with_a_gap": 100.0}, "partly_crystallised": false, "strongest_bragg_peak_of_the_cations": 0.342, "closest_pair_across_without_hydrogen": {"atoms": "S–Zr", "angstrom": 2.9}, "hydrogens_on_no_anion": 0, "oxygens_with_two_or_more_hydrogens": 0, "quench_ps": 13.8, "structure_from_learned_potential": {"lattice_angstrom": [[11.0, 0.0, 0.0], [-5.5, 9.526, 0.0], [0.0, 0.0, 24.254]], "sites_fractional": [["Mo", 0.1567, 0.6549, 0.0559], ["S", 0.8224, 0.3192, 0.9913], ["S", 0.8225, 0.3203, 0.1192], ["Mo", 0.3234, 0.9863, 0.0573], ["S", 0.99, 0.6548, 0.9916], ["S", 0.9885, 0.6511, 0.1198], ["Mo", 0.1581, 0.1534, 0.057], ["S", 0.8223, 0.8195, 0.9932], ["S", 0.821, 0.8167, 0.1208], ["Mo", 0.3249, 0.4879, 0.0556], ["S", 0.9893, 0.153, 0.9937], ["S", 0.9908, 0.1567, 0.1198], ["Mo", 0.489, 0.8199, 0.0568], ["S", 0.158, 0.4884, 0.9927], ["S", 0.1593, 0.4897, 0.1187], ["Mo", 0.4893, 0.3195, 0.0559], ["S", 0.1577, 0.9864, 0.9934], ["S", 0.1564, 0.9865, 0.1216], ["Mo", 0.6541, 0.6518, 0.0563], ["S", 0.3223, 0.3188, 0.9919], ["S", 0.3237, 0.3221, 0.1199], ["Mo", 0.8205, 0.9854, 0.0575], ["S", 0.4901, 0.6547, 0.9918], ["S", 0.4889, 0.6532, 0.1206], ["Mo", 0.6559, 0.1523, 0.056], ["S", 0.3233, 0.8212, 0.9927], ["S", 0.3217, 0.819, 0.1212], ["Mo", 0.8226, 0.4865, 0.0551], ["S", 0.4895, 0.1524, 0.9922], ["S", 0.4909, 0.1545, 0.1206], ["Mo", 0.9901, 0.8193, 0.0569], ["S", 0.6552, 0.4864, 0.9914], ["S", 0.656, 0.486, 0.12], ["Mo", 0.99, 0.3224, 0.0559], ["S", 0.6563, 0.9858, 0.9926], ["S", 0.6547, 0.987, 0.1212], ["Y", 0.6701, 0.5137, 0.6571], ["Y", 0.944, 0.5119, 0.2906], ["O", 0.0357, 0.7176, 0.4099], ["O", 0.0228, 0.6758, 0.5584], ["O", 0.0084, 0.9878, 0.8871], ["O", 0.3839, 0.2682, 0.238], ["O", 0.8382, 0.6892, 0.7146], ["O", 0.0688, 0.4673, 0.868], ["O", 0.5202, 0.096, 0.7905], ["O", 0.7733, 0.6945, 0.5967], ["O", 0.6203, 0.8574, 0.469], ["Y", 0.0883, 0.8417, 0.7103], ["O", 0.5829, 0.6788, 0.6669], ["O", 0.0037, 0.5056, 0.7672], ["Y", 0.8361, 0.7683, 0.2543], ["O", 0.2288, 0.2598, 0.581], ["O", 0.3361, 0.8926, 0.4332], ["O", 0.3355, 0.2712, 0.7848], ["Zr", 0.9341, 0.4677, 0.5825], ["O", 0.8399, 0.9445, 0.5577], ["O", 0.3576, 0.0935, 0.549], ["Y", 0.3072, 0.1358, 0.6319], ["Zr", 0.1154, 0.4144, 0.496], ["O", 0.2884, 0.1831, 0.4132], ["O", 0.7686, 0.4771, 0.4259], ["Zr", 0.8243, 0.6802, 0.408], ["O", 0.7814, 0.5769, 0.3149], ["Y", 0.5338, 0.3639, 0.4094], ["O", 0.8385, 0.7561, 0.484], ["O", 0.3916, 0.6701, 0.3857], ["Zr", 0.5887, 0.9596, 0.8112], ["O", 0.3735, 0.6771, 0.7745], ["O", 0.5502, 0.0313, 0.5264], ["O", 0.0665, 0.3008, 0.7766], ["Zr", 0.8247, 0.5492, 0.7847], ["O", 0.4719, 0.6091, 0.5625], ["Zr", 0.1474, 0.1807, 0.7523], ["Y", 0.265, 0.2065, 0.3203], ["O", 0.6142, 0.2086, 0.4457], ["Zr", 0.8946, 0.3059, 0.8199], ["Zr", 0.2549, 0.2078, 0.5005], ["O", 0.7241, 0.868, 0.8076], ["O", 0.986, 0.97, 0.7579], ["O", 0.9304, 0.916, 0.3926], ["O", 0.2484, 0.0716, 0.7161], ["O", 0.1667, 0.6736, 0.3236], ["O", 0.025, 0.757, 0.8032], ["Zr", 0.9534, 0.8123, 0.5565], ["Zr", 0.5605, 0.9906, 0.438], ["O", 0.4347, 0.3793, 0.6511], ["O", 0.2499, 0.8033, 0.7425], ["O", 0.7907, 0.9787, 0.6521], ["O", 0.9026, 0.3631, 0.5064], ["O", 0.714, 0.3534, 0.2384], ["Zr", 0.6452, 0.7928, 0.5967], ["Zr", 0.2193, 0.8436, 0.2755], ["Zr", 0.9879, 0.1262, 0.6024], ["O", 0.0605, 0.4636, 0.4186], ["Y", 0.7469, 0.8379, 0.7212], ["O", 0.0349, 0.1943, 0.5139], ["Y", 0.1537, 0.9454, 0.4133], ["O", 0.5269, 0.2631, 0.3298], ["O", 0.7813, 0.3916, 0.8353], ["O", 0.7829, 0.1029, 0.2632], ["O", 0.711, 0.8086, 0.3197], ["Zr", 0.3286, 0.4654, 0.6175], ["O", 0.4789, 0.331, 0.4987], ["Y", 0.6839, 0.1118, 0.669], ["O", 0.1966, 0.9785, 0.3227], ["Y", 0.8727, 0.9864, 0.4716], ["O", 0.5738, 0.9203, 0.7256], ["O", 0.8312, 0.321, 0.3404], ["O", 0.1332, 0.4642, 0.5761], ["O", 0.2843, 0.3992, 0.4721], ["Y", 0.1856, 0.674, 0.816], ["O", 0.4069, 0.8454, 0.8613], ["O", 0.2668, 0.6445, 0.4881], ["Zr", 0.0159, 0.3795, 0.7005], ["O", 0.9483, 0.5032, 0.6621], ["O", 0.0599, 0.9742, 0.6183], ["O", 0.7554, 0.114, 0.8471], ["Zr", 0.4707, 0.2151, 0.749], ["O", 0.8992, 0.2518, 0.6243], ["Zr", 0.3697, 0.7708, 0.6909], ["O", 0.8254, 0.2394, 0.734], ["Zr", 0.9011, 0.8489, 0.8303], ["O", 0.0556, 0.1865, 0.3092], ["O", 0.7108, 0.3715, 0.5845], ["O", 0.0216, 0.3951, 0.2336], ["O", 0.4046, 0.9862, 0.2482], ["Y", 0.82, 0.0286, 0.3449], ["Y", 0.4663, 0.6262, 0.4679], ["Y", 0.3379, 0.8586, 0.5569], ["O", 0.5108, 0.1639, 0.6704], ["O", 0.4375, 0.442, 0.3261], ["Zr", 0.5838, 0.4308, 0.2724], ["O", 0.2592, 0.8491, 0.6386], ["O", 0.9466, 0.9845, 0.2274], ["O", 0.6451, 0.4121, 0.7389], ["O", 0.098, 0.9918, 0.4965], ["Zr", 0.8368, 0.3336, 0.4216], ["O", 0.6061, 0.5972, 0.4089], ["O", 0.8087, 0.1233, 0.4268], ["O", 0.4946, 0.851, 0.6147], ["Zr", 0.2082, 0.6752, 0.4083], ["Zr", 0.9694, 0.1709, 0.2361], ["Y", 0.5998, 0.1292, 0.2892], ["O", 0.0221, 0.7307, 0.2448], ["O", 0.6085, 0.6087, 0.2432], ["O", 0.5967, 0.9957, 0.3564], ["Zr", 0.5713, 0.2253, 0.5293], ["O", 0.4065, 0.7035, 0.2649], ["O", 0.7655, 0.6474, 0.837], ["Zr", 0.5087, 0.6575, 0.3225], ["O", 0.1112, 0.2433, 0.6756], ["O", 0.261, 0.5544, 0.6741], ["H", 0.4478, 0.7202, 0.2287], ["H", 0.1001, 0.4599, 0.2111], ["H", 0.382, 0.191, 0.2181], ["H", 0.7337, 0.3466, 0.2], ["H", 0.0891, 0.4544, 0.9055], ["H", 0.3931, 0.6011, 0.7758], ["H", 0.0117, 0.0567, 0.9122], ["H", 0.4039, 0.9006, 0.8916]]}, "structure_after_r2scan": {"lattice_angstrom": [[11.0, 0.0, 0.0], [-5.5, 9.526, 0.0], [0.0, 0.0, 24.254]], "sites_fractional": [["Mo", 0.156, 0.6489, 0.0527], ["S", 0.8228, 0.314, 0.9872], ["S", 0.822, 0.3156, 0.116], ["Mo", 0.3228, 0.9814, 0.0539], ["S", 0.9902, 0.6499, 0.9874], ["S", 0.9875, 0.6459, 0.1165], ["Mo", 0.1573, 0.1483, 0.0534], ["S", 0.8222, 0.8145, 0.989], ["S", 0.8211, 0.8115, 0.1176], ["Mo", 0.3242, 0.4817, 0.0524], ["S", 0.9891, 0.1487, 0.9902], ["S", 0.9904, 0.1518, 0.1173], ["Mo", 0.4894, 0.8144, 0.0533], ["S", 0.158, 0.4828, 0.989], ["S", 0.1585, 0.4835, 0.1165], ["Mo", 0.4894, 0.3142, 0.0519], ["S", 0.1575, 0.9818, 0.9892], ["S", 0.1561, 0.9811, 0.1183], ["Mo", 0.6555, 0.6469, 0.0526], ["S", 0.3219, 0.3136, 0.9879], ["S", 0.3246, 0.3162, 0.1167], ["Mo", 0.8217, 0.9803, 0.054], ["S", 0.49, 0.6489, 0.9881], ["S", 0.4896, 0.6472, 0.1174], ["Mo", 0.6562, 0.1473, 0.0523], ["S", 0.323, 0.8157, 0.9893], ["S", 0.3218, 0.8137, 0.118], ["Mo", 0.8222, 0.4813, 0.0511], ["S", 0.4887, 0.1461, 0.9881], ["S", 0.4909, 0.1493, 0.1172], ["Mo", 0.9896, 0.8148, 0.0531], ["S", 0.6551, 0.4813, 0.987], ["S", 0.656, 0.4797, 0.116], ["Mo", 0.9899, 0.3171, 0.0527], ["S", 0.6562, 0.9797, 0.9886], ["S", 0.6551, 0.9813, 0.1179], ["Y", 0.6655, 0.5185, 0.6602], ["Y", 0.9435, 0.5066, 0.2931], ["O", 0.0365, 0.7193, 0.4112], ["O", 0.0236, 0.679, 0.5594], ["O", 0.9985, 0.9893, 0.8896], ["O", 0.3877, 0.2663, 0.2366], ["O", 0.8354, 0.6971, 0.7185], ["O", 0.0693, 0.4733, 0.8683], ["O", 0.5166, 0.1, 0.791], ["O", 0.7733, 0.6967, 0.5996], ["O", 0.6156, 0.8543, 0.475], ["Y", 0.0835, 0.8487, 0.7107], ["O", 0.5844, 0.6868, 0.6691], ["O", 0.9999, 0.511, 0.7683], ["Y", 0.841, 0.7667, 0.2547], ["O", 0.2314, 0.2579, 0.5825], ["O", 0.3344, 0.8923, 0.4384], ["O", 0.3349, 0.2782, 0.7864], ["Zr", 0.9303, 0.4704, 0.5841], ["O", 0.8396, 0.9432, 0.5596], ["O", 0.3599, 0.1014, 0.5463], ["Y", 0.3069, 0.1251, 0.6323], ["Zr", 0.1124, 0.4137, 0.4992], ["O", 0.2893, 0.1848, 0.4132], ["O", 0.7701, 0.4769, 0.4261], ["Zr", 0.8252, 0.6815, 0.4109], ["O", 0.7794, 0.5717, 0.3155], ["Y", 0.5367, 0.3636, 0.408], ["O", 0.8376, 0.7547, 0.4862], ["O", 0.3914, 0.6716, 0.391], ["Zr", 0.5819, 0.9609, 0.81], ["O", 0.3886, 0.7014, 0.7775], ["O", 0.5527, 0.0381, 0.5284], ["O", 0.0675, 0.308, 0.7772], ["Zr", 0.8241, 0.5531, 0.7872], ["O", 0.4704, 0.5997, 0.5662], ["Zr", 0.1493, 0.1895, 0.7523], ["Y", 0.2715, 0.2051, 0.3202], ["O", 0.6127, 0.2079, 0.4458], ["Zr", 0.8923, 0.308, 0.8197], ["Zr", 0.2586, 0.2105, 0.5023], ["O", 0.7203, 0.8676, 0.8073], ["O", 0.9853, 0.9791, 0.7583], ["O", 0.9267, 0.9135, 0.3945], ["O", 0.2483, 0.0782, 0.7178], ["O", 0.1682, 0.6707, 0.3261], ["O", 0.0251, 0.7644, 0.8041], ["Zr", 0.9533, 0.8158, 0.5597], ["Zr", 0.5615, 0.9899, 0.4414], ["O", 0.4304, 0.3792, 0.6569], ["O", 0.2404, 0.7991, 0.7391], ["O", 0.7895, 0.9892, 0.651], ["O", 0.899, 0.364, 0.5084], ["O", 0.7175, 0.3477, 0.2398], ["Zr", 0.6414, 0.7914, 0.5971], ["Zr", 0.2178, 0.8401, 0.2783], ["Zr", 0.9843, 0.1302, 0.6042], ["O", 0.059, 0.4628, 0.4209], ["Y", 0.7511, 0.8508, 0.7206], ["O", 0.0293, 0.1946, 0.5177], ["Y", 0.1547, 0.9478, 0.4158], ["O", 0.5222, 0.2562, 0.3294], ["O", 0.7814, 0.3947, 0.8374], ["O", 0.782, 0.0968, 0.2643], ["O", 0.7105, 0.8046, 0.3183], ["Zr", 0.3218, 0.4593, 0.6222], ["O", 0.483, 0.3387, 0.4972], ["Y", 0.6867, 0.1243, 0.6692], ["O", 0.1948, 0.9756, 0.3246], ["Y", 0.8729, 0.9868, 0.4744], ["O", 0.5751, 0.9297, 0.7242], ["O", 0.8291, 0.3145, 0.3423], ["O", 0.1314, 0.4625, 0.5792], ["O", 0.2797, 0.398, 0.4738], ["Y", 0.1826, 0.6818, 0.8153], ["O", 0.3981, 0.8592, 0.8608], ["O", 0.2641, 0.6423, 0.4914], ["Zr", 0.0185, 0.3901, 0.7013], ["O", 0.9544, 0.5148, 0.663], ["O", 0.0551, 0.9739, 0.6222], ["O", 0.7535, 0.1139, 0.8453], ["Zr", 0.4688, 0.2221, 0.75], ["O", 0.8986, 0.2603, 0.6257], ["Zr", 0.3721, 0.7776, 0.6906], ["O", 0.8258, 0.2479, 0.7347], ["Zr", 0.8961, 0.8512, 0.8301], ["O", 0.0542, 0.1748, 0.3082], ["O", 0.7093, 0.3758, 0.5869], ["O", 0.0235, 0.3898, 0.2344], ["O", 0.4029, 0.9791, 0.2498], ["Y", 0.8194, 0.0251, 0.3468], ["Y", 0.4638, 0.6203, 0.4733], ["Y", 0.3358, 0.8612, 0.5555], ["O", 0.512, 0.1707, 0.6718], ["O", 0.4464, 0.4461, 0.3243], ["Zr", 0.5903, 0.4325, 0.2705], ["O", 0.2678, 0.8768, 0.6367], ["O", 0.9467, 0.9805, 0.2214], ["O", 0.6469, 0.4176, 0.741], ["O", 0.097, 0.9944, 0.4982], ["Zr", 0.8355, 0.3309, 0.4236], ["O", 0.6041, 0.5992, 0.4094], ["O", 0.8048, 0.1194, 0.4289], ["O", 0.484, 0.8405, 0.613], ["Zr", 0.2055, 0.6743, 0.412], ["Zr", 0.9671, 0.1639, 0.2361], ["Y", 0.5986, 0.1241, 0.2919], ["O", 0.0238, 0.7246, 0.2456], ["O", 0.6357, 0.6015, 0.2298], ["O", 0.5941, 0.988, 0.359], ["Zr", 0.5742, 0.2328, 0.5294], ["O", 0.4103, 0.6831, 0.267], ["O", 0.7679, 0.6503, 0.8417], ["Zr", 0.5094, 0.6573, 0.3316], ["O", 0.1151, 0.2573, 0.6753], ["O", 0.2606, 0.5604, 0.6778], ["H", 0.4563, 0.7031, 0.2316], ["H", 0.115, 0.4583, 0.2206], ["H", 0.3854, 0.1856, 0.2194], ["H", 0.7409, 0.3413, 0.2018], ["H", 0.1216, 0.4497, 0.8936], ["H", 0.4137, 0.6291, 0.7794], ["H", 0.9752, 0.0577, 0.9029], ["H", 0.3918, 0.9277, 0.8836]]}, "definitions": "The barrier for holes is the channel's valence edge less the insulator's, and that for electrons is the insulator's conduction edge less the channel's. By our own rule, the glass's valence edge passes over one filled level for every 20 anions, which in oxides usually puts it 0.2 to 0.7 eV under the highest, and with nitrogen can put it further. Its conduction edge passes over up to as many empty levels that are spread over fewer than ten atoms.", "run_times": ["r²SCAN and HSE06 on the channel in our DFT code, 2 runs (3 to 12 atoms): 8 to 30 s each on 16 vCPUs (AMD EPYC, Intel Xeon).", "melt, quench and vibrations of the glass with PET-MAD, 6 runs (98 atoms): 1,517 to 1,562 s each on 4 vCPUs (AMD EPYC).", "r²SCAN relaxation of the glass in our DFT code, 6 runs (98 atoms): 111 to 409 s each on 16 vCPUs (AMD EPYC).", "levels of the glass in our DFT code, once with HSE06 and twice with dielectric-dependent PBE0, 6 runs (98 atoms): 197 to 481 s each on 16 vCPUs (AMD EPYC, Intel Xeon).", "melt and quench of the film with PET-MAD, 16 runs (124 atoms): 1,610 to 2,078 s each on 4 vCPUs (AMD EPYC).", "relaxation of the sheet on the film with PET-MAD and D3, 16 runs (160 atoms): 314 to 682 s each on 4 vCPUs (AMD EPYC, Intel Xeon).", "r²SCAN+rVV10 relaxation of the stack in our DFT code, 16 runs (160 atoms): 63 to 151 s each on 16 vCPUs (AMD EPYC, Intel Xeon)."]}